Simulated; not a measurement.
{"formula": "Tl3Ce2NpS6", "space_group": "C2/m", "property": "band gap", "method": {"name": "HSE06, without phonons or spin–orbit coupling", "program": "dft", "known_error": "We have no test on such magnets, and in our tests on four magnetic dioxides of actinides HSE06 missed the measured gap by 0.3 eV on average."}, "notes": ["The least direct gap is taken within one spin.", "Spin–orbit coupling, which is left out, splits a partly filled f shell, and may change this gap markedly.", "Coordinates of k are in the reciprocal axes of the conventional cell.", "The remaining notes are on the crystal's structure and ground state.", "r²SCAN leaves the 4f electron of trivalent Ce at the Fermi level, which can make an insulator a metal. A partly filled 4f shell has several states in r²SCAN, and a calculation can end in one that is up to 0.1 eV per atom above the lowest.", "A partly filled 5f shell has several states in r²SCAN, and a calculation can end in one that is up to 0.1 eV per atom above the lowest, with another gap and another ranking of the magnetic orders.", "The ground state's moments on neptunium are the spins alone, without the orbital moments that spin–orbit coupling brings. The real moments on neptunium, and their order, may be quite different, or they may vanish.", "r²SCAN puts the filled 5f levels of neptunium too high and the empty ones too low, so the real gap may be much wider than r²SCAN's.", "r²SCAN+rVV10 can choose the wrong magnetic order, or give one to a crystal that really has none."], "caution": "The crystal's structure or ground state is in some doubt; see the notes after the results.", "structure": {"cell": {"a": 7.224, "b": 12.511, "c": 7.762, "beta": 108.07}, "sites": [["Tl", "2a", 0, 0, 0], ["Tl", "4g", 0, 0.3327, 0], ["Ce", "4h", 0, 0.1666, 0.5], ["Np", "2d", 0, 0.5, 0.5], ["S", "4i", 0.2402, 0, 0.7062], ["S", "8j", 0.2325, 0.3357, 0.7046]], "relaxed_in": "r²SCAN+rVV10", "starting_structure": "a calculated one from the Alexandria database"}, "values": {"band_gap_eV": 2.36, "gap_type": "indirect", "valence_top_at": "zone-boundary point k = (0, 0, 0.5)", "conduction_bottom_at": "zone-boundary point k = (0.5, 0.5, −0.5)", "least_direct_gap_eV": 2.45, "least_direct_gap_at": "zone-boundary point k = (0, 1, 0)", "band_gap_with_spin_orbit_eV": null}, "ground_state": {"method": "r²SCAN+rVV10", "program": "dft", "energy_above_hull_meV_per_atom": 2, "band_gap_eV": 0.8, "band_gap_with_spin_orbit_eV": 0.63, "magnetic_order": "ferromagnetic", "kind_of_order_is_decided_in_this_method": false}, "notes_on_the_results": {"notes": ["Both edges belong to the majority spin.", "HSE06 with spin–orbit coupling isn't set up here for magnets. The change that the coupling makes in r²SCAN+rVV10 would leave a gap of 2.20 eV, but what it does to this partly filled shell there needn't hold in HSE06.", "The remaining notes are on the crystal's structure and ground state.", "The magnetic order is undecided, since the lowest states are too close to rank with confidence."]}, "run_times": {"this_property": ["HSE06 single point with band energies, 2 runs (12 atoms, 3×3×3 k-mesh, bands at 9 k-points, spin-polarised): 6.9 to 8.9 min each on 16 vCPUs.", "PBEsol+U single point, 2 runs (12 atoms, 8 k-points, spin-polarised): 20 s to 2.1 min each on 4 vCPUs (Intel Xeon).", "PBEsol+U search for the lowest filling of the orbitals (12 atoms, 8 k-points, spin-polarised, light settings): 53 s on 4 vCPUs (Intel Xeon).", "Together these used 4.5 vCPU-hours."]}}